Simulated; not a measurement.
{"formula": "C9H14N2O6", "space_group": "P2_1", "property": "orbital make-up of the electronic states", "method": {"name": "r²SCAN+rVV10, with Löwdin's projections of the states", "program": "our DFT code", "known_error": "In our tests on 61 crystals, our DFT code and VASP agreed within 0.05 eV on a centre and 1 point on a share nine times in ten, but another choice of orbitals often changes a share by 10 to 60% of itself, and typically moves a centre by 0.1 eV, or by 0.3 for an early metal's d and 0.7 for a metal's p."}, "notes": ["Our DFT code projects the states on free atoms' orbitals, made orthogonal by Löwdin's method, and our own script averages over energy, so counts and shares are approximate.", "A shell's centre is the mean energy of the middle 80% of its filled states, over all its element's atoms, and its marks are the means around their 10% and 90% points. Its count includes its share of the bonds, so a formally empty shell has one too.", "Energies are from the valence-band top, and states are counted down to −12 eV. A shell may have gaps between its marks, so its centre is a mean and needn't be a level. Weight in a distant band can pull a mark far out, and the centre too.", "The shares of the highest filled and the lowest empty state are means over any states that are degenerate with them. Those within 0.3 eV can differ, since a flatter band nearby can outweigh that state.", "The rest of the states lies in shells that aren't named, such as most elements' outer s, or in no orbital, as between the atoms.", "The remaining notes are on the crystal's structure and ground state.", "In a crystal of molecules, the gap in r²SCAN+rVV10 was typically 35 to 45% narrower than by G₀W₀ in our tests."], "caution": "Some of these results are doubtful; see the notes after them.", "structure": {"cell": {"a": 7.57, "b": 6.807, "c": 10.41, "beta": 103.92}, "sites": [["C", "2a", 0.013, 0, 0.0386], ["C", "2a", 0.0112, 0.9502, 0.5845], ["C", "2a", 0.0227, 0.4807, 0.5482], ["C", "2a", 0.218, 0.0397, 0.0833], ["C", "2a", 0.2766, 0.9587, 0.5295], ["C", "2a", 0.2947, 0.8912, 0.7654], ["C", "2a", 0.3183, 0.8427, 0.115], ["C", "2a", 0.4743, 0.9543, 0.5409], ["C", "2a", 0.4781, 0.3813, 0.8465], ["H", "2a", 0.0779, 0.4344, 0.3497], ["H", "2a", 0.1482, 0.4891, 0.6233], ["H", "2a", 0.1636, 1.0088, 0.3281], ["H", "2a", 0.177, 0.6462, 0.1784], ["H", "2a", 0.1961, 0.8917, 0.8259], ["H", "2a", 0.2032, 0.2832, 0.1701], ["H", "2a", 0.2613, 0.1097, 0.0013], ["H", "2a", 0.2891, 0.7539, 0.0248], ["H", "2a", 0.2747, 0.4639, 0.9172], ["H", "2a", 0.3996, 0.0008, 0.8004], ["H", "2a", 0.3584, 0.7471, 0.7688], ["H", "2a", 0.4664, 0.3242, 0.4035], ["H", "2a", 0.4615, 0.5824, 0.4031], ["H", "2a", 0.5023, 0.95, 0.443], ["O", "2a", 0.048, 0.4612, 0.0829], ["O", "2a", 0.0773, 0.5056, 0.875], ["O", "2a", 0.2643, 0.1579, 0.1984], ["O", "2a", 0.267, 0.7448, 0.2194], ["O", "2a", 0.3863, 0.3591, 0.7341], ["O", "2a", 0.415, 0.4409, 0.9471], ["N", "2a", 0.1433, 0.986, 0.4208], ["N", "2a", 0.1973, 0.9361, 0.6306]], "relaxed_in": "r²SCAN+rVV10", "starting_structure": "a measured one from the Crystallography Open Database"}, "values": {"filled_shells": {"C 2p": {"electrons_per_atom": 2.5, "centre_eV": -5.39, "lower_mark_eV": -9.1, "upper_mark_eV": -1.4}, "H 1s": {"electrons_per_atom": 0.6, "centre_eV": -5.89, "lower_mark_eV": -9.6, "upper_mark_eV": -2.9}, "O 2p": {"electrons_per_atom": 4.7, "centre_eV": -3.53, "lower_mark_eV": -7.9, "upper_mark_eV": -0.7}, "N 2p": {"electrons_per_atom": 3.3, "centre_eV": -6.02, "lower_mark_eV": -10.5, "upper_mark_eV": -1.9}}, "shares_within_0.3_eV_of_the_valence_band_top_percent": {"O 2p": 46, "C 2p": 46, "H 1s": 2, "N 2p": 2, "the rest": 3}, "shares_within_0.3_eV_of_the_conduction_band_bottom_percent": {"C 2p": 52, "O 2p": 19, "N 2p": 15, "H 1s": 8, "the rest": 7}, "shares_of_the_highest_filled_state_percent": {"C 2p": 59, "O 2p": 34, "N 2p": 3, "H 1s": 2, "the rest": 2}, "shares_of_the_lowest_empty_state_percent": {"C 2p": 52, "O 2p": 31, "H 1s": 7, "N 2p": 2, "the rest": 8}}, "ground_state": {"method": "r²SCAN+rVV10", "program": "our DFT code", "energy_above_hull_meV_per_atom": 175, "magnetic_order": "none"}, "notes_on_the_results": {"notes": ["What a shell has below the lowest energy that is counted, as in the 2s bands of N, O and F, is left out, so its count can be short. That limit may run through a band here, so the marks and centres of N 2p may depend on it."]}, "run_times": {"this_property": ["Our DFT code, r²SCAN+rVV10 single point with density of states (62 atoms, 48 k-points, 384-point k-mesh for the density of states): 5.2 min on 16 vCPUs (Intel Xeon)."]}}